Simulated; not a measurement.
{"material": "amorphous Si₈₂P₁₃Al₅ oxide", "family": "silicate glasses and oxynitrides", "design": {"base": "Si", "second": "Al", "second_percent": 5, "third": "P", "third_percent": 13, "fourth": null, "fourth_percent": 0, "nitrogen": 0}, "nominal_atomic_percent": {"Al": 1.64, "O": 67.11, "P": 4.28, "Si": 26.97}, "method": "One cell of this glass, which learned potentials quenched from the melt and DFT then relaxed. One cell's values scatter about the glass's. Springs kept the hot anions from pairing. So fast a quench leaves more disorder than a real glass has, and the composition may really crystallise or unmix. VASP then calculated the cells in r²SCAN+rVV10 at one k-point, without spin. A cell counts as relaxed if no force is over 0.15 eV/Å. A learned potential proposes how the ions follow a strain or a field, and directions in which it slides are pinned. That can leave one cell's modulus a fifth too high. The moduli are Voigt's averages, an upper bound. Neighbours are counted within 1.32 times the cation's usual distance to its three nearest anions, and their means are over the cations. The mean bond length averages each kind of bond's median. The formation energy is from the elements' crystals and molecules, whose runs had their own cutoff and k-meshes, with no correction. The electrons' responses are plain r²SCAN's. The spectrum is of independent electrons on a finer mesh, with the empty bands raised by HSE06's shift. Tauc's line is fitted where α is 30,000 to 200,000 per cm, and no gap is given where it ends well below the cells' lowest transitions. The index is at 633 nm, from ε∞ in a finite field, with that spectrum's dispersion.", "check_against_measurements": {"summary": "Against measurements on dense films and bulk glasses of oxides and oxynitrides, this method's mean error, and its root-mean-square error in a change, were: density 1% low and 5% (45 cases); Young's modulus 18% low and 21% (29 cases); index 1% high and 3% (34 cases); dielectric constant κ 3% low and 37% (76 cases); Tauc gap 13% low and 23% (31 cases, and 1 with no value). Over amorphous materials of all sorts, they were 1% high and 2% for 50 bond lengths, and 1% high and 13% for 53 coordination numbers. No formation energy or thermal conductivity was compared.", "properties": {"density": {"bar": "met", "least_change_taken_as_resolved": "12%"}, "Young's modulus": {"bar": "missed, with an error in a change of 21% (23% among films), against a bar of 11% and 64% for predicting no change", "least_change_taken_as_resolved": "26%"}, "refractive index": {"bar": "missed, with an error in a change of 4.1% among films, against a bar of 3.5% and 19% for predicting no change", "least_change_taken_as_resolved": "7%"}, "dielectric constant κ": {"bar": "missed, with an error in a change of 37% (45% among films), against a bar of 15% and 90% for predicting no change", "least_change_taken_as_resolved": "45%"}, "Tauc gap": {"bar": "missed, with an error in a change of 23%, against a bar of 9% and 39% for predicting no change", "least_change_taken_as_resolved": "26%"}, "mean bond length": {"bar": "missed, with an error in a change of 2.7% among films, against a bar of 2% and 22% for predicting no change", "least_change_taken_as_resolved": "4%"}, "mean coordination number": {"bar": "missed, with an error in a change of 13% (15% among films), against a bar of 10% and 69% for predicting no change", "least_change_taken_as_resolved": "17%"}}}, "atoms_in_the_cell": {"Al": 2, "O": 67, "P": 4, "Si": 27}, "density_g_per_cm3": 2.267, "youngs_modulus_gpa": 70.008, "mean_coordination": 4.0, "mean_bond_length_angstrom": 1.615, "formation_energy_ev_per_atom": -2.916, "static_dielectric_constant": 3.899, "refractive_index": 1.471, "tauc_gap_ev": 7.933, "bulk_modulus_gpa": 39.669, "shear_modulus_gpa": 29.028, "electronic_dielectric_constant": 2.141, "hse06_gap_between_levels_at_gamma_ev": 5.901, "failures": [], "structure_from_the_learned_potential": {"cubic_cell_side_angstrom": 11.373, "positions_angstrom": {"Al": [[9.295, 10.124, 0.027], [9.666, 5.972, 2.052]], "O": [[7.097, 7.111, 0.608], [10.497, 4.565, 10.211], [9.655, 6.788, 0.506], [0.855, 0.261, 3.017], [2.823, 6.951, 7.48], [0.859, 1.128, 5.449], [7.324, 5.901, 6.725], [4.345, 8.956, 2.383], [5.647, 0.128, 1.094], [8.213, 11.336, 8.611], [7.318, 2.183, 1.932], [5.927, 1.387, 9.023], [6.19, 10.506, 10.263], [8.581, 8.691, 10.67], [9.669, 7.118, 6.497], [9.41, 4.914, 7.908], [4.927, 6.518, 2.952], [10.252, 10.799, 10.111], [10.056, 9.483, 1.509], [6.399, 4.368, 3.33], [1.977, 9.696, 1.645], [9.616, 7.448, 3.052], [4.49, 3.092, 10.529], [2.514, 4.447, 8.077], [3.654, 4.902, 0.857], [5.171, 5.701, 5.324], [4.159, 9.649, 0.023], [10.702, 6.951, 8.915], [10.128, 2.487, 6.08], [6.065, 3.551, 6.449], [3.424, 6.106, 9.917], [8.24, 11.353, 0.695], [9.856, 9.338, 7.899], [2.843, 9.293, 6.782], [0.842, 2.495, 7.652], [2.373, 9.897, 4.277], [4.528, 10.793, 5.513], [1.392, 3.146, 10.123], [4.076, 0.512, 10.564], [6.184, 4.14, 0.754], [0.686, 8.141, 7.012], [4.42, 8.3, 4.859], [11.349, 3.246, 0.977], [8.541, 4.652, 1.913], [1.081, 2.938, 3.35], [10.652, 0.398, 7.584], [4.972, 5.466, 7.913], [9.988, 2.925, 3.421], [9.241, 4.787, 5.248], [5.403, 2.075, 4.232], [7.891, 2.546, 4.807], [4.311, 2.53, 1.782], [7.111, 10.035, 5.484], [3.831, 4.122, 3.757], [1.269, 5.445, 11.369], [9.101, 9.69, 3.837], [11.116, 5.214, 2.642], [3.01, 1.486, 3.904], [0.095, 9.092, 3.466], [5.879, 10.393, 7.761], [6.687, 8.536, 3.429], [8.362, 6.288, 9.893], [2.02, 8.764, 9.119], [7.128, 11.198, 3.131], [2.875, 7.417, 0.722], [3.256, 1.982, 8.568], [6.446, 1.034, 6.34]], "P": [[5.04, 10.876, 11.212], [2.076, 8.314, 7.733], [8.329, 7.247, 11.187], [10.039, 8.88, 2.894]], "Si": [[9.763, 5.669, 9.304], [11.297, 1.587, 6.703], [6.643, 11.294, 8.862], [5.076, 5.165, 3.814], [3.518, 9.55, 5.334], [3.286, 8.871, 1.191], [0.427, 4.092, 11.039], [4.105, 2.552, 3.403], [7.478, 9.851, 3.937], [5.906, 5.15, 6.64], [9.791, 10.813, 8.586], [1.985, 3.02, 8.62], [3.447, 5.726, 8.367], [11.205, 3.628, 2.568], [7.194, 0.594, 1.704], [5.146, 8.037, 3.422], [1.396, 1.481, 3.958], [8.919, 5.676, 6.563], [5.967, 10.888, 6.226], [10.54, 7.916, 7.618], [2.789, 5.973, 0.018], [4.657, 3.668, 0.655], [6.438, 2.354, 5.429], [7.195, 3.838, 1.985], [1.335, 10.1, 3.073], [4.47, 1.8, 9.598], [9.346, 3.204, 4.873]]}}, "structure_relaxed_by_dft": {"cubic_cell_side_angstrom": 11.372, "positions_angstrom": {"Al": [[9.296, 10.123, 0.034], [9.669, 5.972, 2.05]], "O": [[7.125, 7.097, 0.627], [10.492, 4.554, 10.212], [9.669, 6.785, 0.501], [0.83, 0.263, 3.023], [2.814, 6.957, 7.489], [0.867, 1.13, 5.455], [7.318, 5.909, 6.722], [4.342, 8.962, 2.381], [5.647, 0.124, 1.104], [8.211, 11.319, 8.616], [7.312, 2.184, 1.931], [5.926, 1.383, 9.018], [6.183, 10.514, 10.271], [8.579, 8.687, 10.679], [9.674, 7.114, 6.493], [9.4, 4.909, 7.903], [4.924, 6.515, 2.939], [10.253, 10.799, 10.119], [10.052, 9.471, 1.51], [6.4, 4.367, 3.329], [1.972, 9.702, 1.65], [9.618, 7.445, 3.049], [4.496, 3.11, 10.511], [2.502, 4.453, 8.08], [3.644, 4.9, 0.86], [5.169, 5.697, 5.314], [4.154, 9.668, 0.032], [10.71, 6.935, 8.909], [10.132, 2.491, 6.072], [6.07, 3.552, 6.441], [3.425, 6.107, 9.922], [8.238, 11.34, 0.708], [9.859, 9.33, 7.909], [2.844, 9.286, 6.779], [0.834, 2.496, 7.658], [2.361, 9.898, 4.282], [4.531, 10.788, 5.506], [1.402, 3.146, 10.125], [4.086, 0.534, 10.577], [6.186, 4.15, 0.752], [0.691, 8.144, 7.013], [4.413, 8.292, 4.849], [11.362, 3.247, 0.981], [8.548, 4.651, 1.917], [1.081, 2.942, 3.362], [10.645, 0.394, 7.579], [4.963, 5.461, 7.908], [9.986, 2.928, 3.416], [9.227, 4.787, 5.24], [5.401, 2.073, 4.228], [7.892, 2.534, 4.797], [4.318, 2.527, 1.766], [7.115, 10.021, 5.493], [3.828, 4.115, 3.742], [1.262, 5.451, 11.367], [9.099, 9.685, 3.83], [11.118, 5.218, 2.644], [3.009, 1.471, 3.876], [0.09, 9.088, 3.465], [5.873, 10.383, 7.763], [6.688, 8.533, 3.423], [8.367, 6.29, 9.897], [2.016, 8.776, 9.114], [7.119, 11.2, 3.146], [2.869, 7.425, 0.725], [3.26, 1.985, 8.555], [6.451, 1.027, 6.334]], "P": [[5.038, 10.887, 11.217], [2.078, 8.32, 7.733], [8.342, 7.244, 11.189], [10.037, 8.875, 2.892]], "Si": [[9.762, 5.659, 9.301], [11.293, 1.586, 6.704], [6.642, 11.285, 8.862], [5.071, 5.164, 3.803], [3.516, 9.546, 5.33], [3.281, 8.879, 1.19], [0.432, 4.09, 11.037], [4.107, 2.543, 3.388], [7.474, 9.847, 3.941], [5.902, 5.153, 6.634], [9.793, 10.81, 8.59], [1.985, 3.019, 8.617], [3.443, 5.73, 8.37], [11.209, 3.63, 2.571], [7.192, 0.592, 1.715], [5.144, 8.033, 3.413], [1.396, 1.479, 3.961], [8.91, 5.677, 6.557], [5.967, 10.879, 6.228], [10.546, 7.913, 7.617], [2.785, 5.979, 0.022], [4.659, 3.676, 0.645], [6.439, 2.349, 5.425], [7.197, 3.84, 1.983], [1.326, 10.105, 3.077], [4.471, 1.811, 9.59], [9.341, 3.202, 4.868]]}}, "run_times": ["melt and quench on the learned potential PET-MAD-S 1.6 (with VASP's single points, to correct its pressure), 6 runs (100 to 101 atoms): 7,460 to 8,152 s each on 4 vCPUs (AMD EPYC).", "r²SCAN+rVV10 relaxation in VASP, 6 runs (100 to 101 atoms): 239 to 977 s each on 16 vCPUs (AMD EPYC, Intel Xeon).", "r²SCAN response to a field in VASP, 4 runs (100 to 101 atoms): 810 to 1,958 s each on 16 vCPUs (AMD EPYC, Intel Xeon).", "r²SCAN+rVV10 force constants in VASP, 4 runs (100 to 101 atoms): 656 to 1,078 s each on 16 vCPUs (AMD EPYC, Intel Xeon).", "r²SCAN+rVV10 elastic constants in VASP, 6 runs (100 to 101 atoms): 662 to 1,208 s each on 16 vCPUs (AMD EPYC, Intel Xeon).", "HSE06 levels in VASP, 4 runs (100 to 101 atoms): 146 to 202 s each on 16 vCPUs (AMD EPYC, Intel Xeon).", "r²SCAN optical spectrum in VASP, 4 runs (100 to 101 atoms): 492 to 904 s each on 16 vCPUs (AMD EPYC, Intel Xeon).", "r²SCAN response to a field in VASP (again, by damped steps, as the Born charges had missed their sum rule), 2 runs (100 to 101 atoms): 2,487 to 3,871 s each on 16 vCPUs (AMD EPYC)."]}